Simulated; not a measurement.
{"formula": "Fe3Rh2Pt", "space_group": "P4/mmm", "property": "plasma frequency and Fermi velocity", "method": {"name": "r²SCAN", "program": "The DFT code and BoltzTraP2 26.3.1", "known_error": "In our tests on 28 metals, its plasma frequencies missed the measured ones by 13% in the median and were mostly too high, most of all in the magnets Fe and FeSn, at 1.7 and 2.6 times the measured."}, "notes": ["BoltzTraP2 interpolated the bands from 918 irreducible k-points. The sums over the Fermi surface are at 300 K, without spin–orbit coupling. The plasma frequency is Drude's, unscreened. All electrons are taken to have one mean free path λ, which isn't calculated. Correlations that make electrons heavier are left out.", "These are the figures of the magnetic order that is given, and can change much with that order.", "The remaining notes are on the crystal's structure and ground state.", "r²SCAN puts the magnetic metals Cr, Fe and Co too low in energy beside many of their compounds, so one that has been made can seem unstable, most of all where that element is among its competing phases.", "r²SCAN can give a metal moments that are too large, or that the real one lacks, and can choose the wrong order."], "caution": "The crystal's structure or ground state is in some doubt; see the notes after the results.", "values": {"plasma_frequency_eV": 3.83, "rms_fermi_velocity_1e5_m_per_s": 3.87, "resistivity_times_mean_free_path_1e-16_ohm_m2": 13.7, "lowest_plasma_frequency_eV": 2.96, "highest_plasma_frequency_eV": 5.14, "resistivity_times_mean_free_path_along_best_axis_1e-16_ohm_m2": 7.26, "resistivity_times_mean_free_path_along_worst_axis_1e-16_ohm_m2": 24.6}, "structure": {"cell": {"a": 2.816, "c": 10.162}, "sites": [["Fe", "1a", 0, 0, 0], ["Fe", "2g", 0, 0, 0.3248], ["Rh", "2h", 0.5, 0.5, 0.1641], ["Pt", "1d", 0.5, 0.5, 0.5]], "relaxed_in": "r²SCAN", "starting_structure": "a calculated one from the Alexandria database"}, "ground_state": {"method": "r²SCAN", "program": "dft", "energy_above_hull_meV_per_atom": 39, "magnetic_order": "antiferromagnetic"}, "notes_on_the_results": {"notes": ["The plasma frequency is 2.96 eV in the ab plane and 5.14 along c, with a root mean square of 3.83. On their own k-mesh, these sums have 0.50 states per eV and atom at the Fermi level.", "The resistivity times λ is 24.6 × 10⁻¹⁶ Ω m² in the ab plane and 7.26 along c, with a harmonic mean of 13.7.", "The remaining notes are on the crystal's structure and ground state.", "Against the structure on which the magnetic orders were first compared, the lowest one's relaxation strains the crystal by up to 1.7% and shifts atoms by up to 0.05 Å."]}, "run_times": {"this_property": ["r²SCAN single point with band energies, 9 runs (12 atoms, 576 k-points, spin-polarised): from 15 s (bands at 60 k-points) to 45 s (bands at 320 k-points) on 16 vCPUs (AMD EPYC), summing to 4.7 min.", "BoltzTraP2, band interpolation and Boltzmann transport, 4 runs (12 atoms, 22 bands): from 7 s (60 irreducible k-points) to 16 s (918 irreducible k-points) on 4 vCPUs (AMD EPYC), summing to 39 s.", "Together these used 77 vCPU-minutes."]}}